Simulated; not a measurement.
{"formula": "Ti3TaO8", "space_group": "P2", "property": "thermal expansion", "method": {"name": "harmonic phonons by finite displacements in r²SCAN+U", "program": "Our DFT code for the forces and phonopy 4.13 for the interpolation, with our own scripts for the force constants and sums", "known_error": "In our tests of r²SCAN, 11 of 136 crystals with a measured structure had an imaginary mode, and in 7 crystals whose lowest mode was at 20i to 73i cm⁻¹, VASP's lay within 9 cm⁻¹ of it."}, "notes": ["Wavevectors q are in the reciprocal axes of the conventional cell.", "The values leave out spin–orbit coupling.", "The remaining notes are on the crystal's structure and ground state.", "r²SCAN+U can choose the wrong magnetic order, or give one to a crystal that really has none.", "A U can give moments to a compound with one d electron that really has none, as it does the metal SrVO₃, and VO₂, whose ions really pair."], "caution": "Some of these results are doubtful; see the notes after them.", "values": {"mean_linear_expansion_at_300_K_1e-6_per_K": null}, "structure": {"cell": {"a": 4.623, "b": 5.563, "c": 5.018, "beta": 89.86}, "sites": [["Ti", "1a", 0, 0, 0], ["Ti", "1b", 0, 0.6707, 0.5], ["Ti", "1c", 0.5, 0.5157, 0], ["Ta", "1d", 0.5, 0.1718, 0.5], ["O", "2e", 0.228, 0.9576, 0.653], ["O", "2e", 0.2316, 0.7202, 0.1723], ["O", "2e", 0.2813, 0.2303, 0.172], ["O", "2e", 0.2695, 0.4651, 0.6709]], "relaxed_in": "r²SCAN+U (U = 1.4 eV on Ti)", "starting_structure": "a guess, made by putting other elements into another crystal's structure, and relaxing or resizing it with learned potentials"}, "ground_state": {"method": "r²SCAN+U", "program": "our DFT code", "energy_above_hull_meV_per_atom": 13, "magnetic_order": "ferromagnetic", "kind_of_order_is_decided_in_this_method": false}, "notes_on_the_results": {"notes": ["No expansion was calculated, since the quasi-harmonic approximation needs every phonon to be real.", "There are imaginary modes at 8 of the 8 wavevectors that were calculated. The lowest calculated mode is 461i cm⁻¹ at q = (0, 1/2, 0). It has 77% of its kinetic energy on O and 22% on Ti. O moves furthest. So the crystal, as calculated, would distort at 0 K.", "In a magnet with a gap, an imaginary mode of over half the spectrum's highest frequency may mean that the electrons' calculated state is itself unstable, or nearly so, to another order of charges or orbitals. Its size may then be far off, and it needn't show that the real crystal distorts.", "The remaining notes are on the crystal's structure and ground state.", "The magnetic order is undecided, since the lowest states are too close to rank with confidence.", "The gap depends on the order: in r²SCAN+U and on the same k-points, another state, with opposed spins and no net moment, has a gap that is 0.08 eV wider."]}, "run_times": {"this_property": ["Our DFT code, r²SCAN+U single point, 169 runs (spin-polarised): from 31 s (12 atoms, 384 k-points) to 3.7 min (24 atoms, 192 k-points) on 16 vCPUs (AMD EPYC), summing to 5.2 h.", "Our DFT code, PBEsol+U single point, 5 runs (12 atoms, spin-polarised): from 8 s (48 k-points, light settings) to 31 s (300 k-points) on 4 vCPUs (AMD EPYC), summing to 66 s.", "Our DFT code, PBEsol+U search for the lowest filling of the orbitals, 2 runs (12 atoms, 24 k-points, spin-polarised, light settings): 6 to 22 s each on 4 vCPUs (AMD EPYC).", "Our DFT code, PBEsol+U relaxation (12 atoms, 72 k-points, spin-polarised, 8 steps): 28 s on 4 vCPUs (AMD EPYC).", "Our DFT code, PBEsol+U single point with band energies, 2 runs (12 atoms, 300 k-points, spin-polarised): 13 s (bands at 15 k-points) and 22 s (bands at 127 k-points) on 16 vCPUs (AMD EPYC).", "Our DFT code, PBEsol+U DFPT permittivity and Born charges with their ground state (12 atoms, 108 k-points, 144-point k-mesh for the field's response in a reduced basis, 384-point k-mesh for the sum of the electric susceptibility, spin-polarised): 3.2 min on 16 vCPUs (AMD EPYC).", "phonopy, phonon spectrum and thermal properties from given force constants (12 atoms): 10 s on 4 vCPUs (Intel Xeon).", "phonopy, phonon density of states from given force constants (12 atoms): 5 s on 4 vCPUs (Intel Xeon).", "Together these used 84 vCPU-hours."]}}